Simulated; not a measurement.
{"material": "amorphous Ge₃₆Se₄₅Te₁₉", "family": "infrared chalcogenide glasses", "design": {"base": "Se", "second": "Ge", "second_percent": 36, "third": "Te", "third_percent": 19, "fourth": null, "fourth_percent": 0}, "nominal_atomic_percent": {"Ge": 36.0, "Se": 45.0, "Te": 19.0}, "method": "One cell of this glass, which learned potentials quenched from the melt and DFT then relaxed. One cell's values scatter about the glass's. The melts were cooled under a load, which was chosen to bring six trial glasses near their measured densities. So fast a quench leaves more disorder than a real glass has, and the composition may really crystallise or unmix. VASP then calculated the cells in r²SCAN+rVV10 at one k-point, without spin. A cell counts as relaxed if no force is over 0.15 eV/Å. A learned potential proposes how the ions follow a strain or a field, and directions in which it slides are pinned. That can leave one cell's modulus a fifth too high. The moduli are Voigt's averages, an upper bound. Neighbours are counted within 0.4 Å of the sum of their covalent radii but not across four-membered rings, and their means are over the atoms. The mean bond length averages each kind of bond's median. The formation energy is from the elements' crystals and molecules, whose runs had their own cutoff and k-meshes, with no correction. The electrons' responses are plain r²SCAN's. The spectrum is of independent electrons on a finer mesh, with the empty bands raised by HSE06's shift. Tauc's line is fitted where α is 100,000 to 400,000 per cm. The index is at 1550 nm, from that spectrum alone. The index leaves out the defects' absorption, below the Tauc gap or under 0.25 eV in r²SCAN. A nearly gapless cell's index can be a fifth from the others'.", "check_against_measurements": {"summary": "Against measurements on chalcogenide films and glasses, this method's mean error, and its root-mean-square error in a change, were: density 3% low and 4% (32 cases, and 1 with no value); Young's modulus 14% low and 20% (32 cases); index 7% high and 11% (18 cases); dielectric constant κ 4% high and 24% (8 cases, and 2 with no value); Tauc gap 22% low and 29% (27 cases). Over amorphous materials of all sorts, they were 1% high and 2% for 50 bond lengths, and 1% high and 13% for 53 coordination numbers. Between like materials the Tauc gap did no better than predicting no change. There were too few cases to judge dielectric constant κ. No formation energy or thermal conductivity was compared.", "properties": {"density": {"bar": "met", "least_change_taken_as_resolved": "10%"}, "Young's modulus": {"bar": "missed, with an error in a change of 20%, against a bar of 13% and 44% for predicting no change", "least_change_taken_as_resolved": "22%"}, "refractive index": {"bar": "missed, with an error in a change of 11%, against a bar of 3.5% and 22% for predicting no change", "least_change_taken_as_resolved": "13%"}, "mean bond length": {"bar": "missed, with an error in a change of 2.7% among films, against a bar of 2% and 22% for predicting no change", "least_change_taken_as_resolved": "4%"}, "mean coordination number": {"bar": "missed, with an error in a change of 13% (15% among films), against a bar of 10% and 69% for predicting no change", "least_change_taken_as_resolved": "17%"}}, "failed": {"Tauc gap, between like materials": "an error in a change of 29%, against a bar of 9% and 24% for predicting no change"}}, "atoms_in_the_cell": {"Ge": 36, "Se": 45, "Te": 19}, "density_g_per_cm3": 4.818, "youngs_modulus_gpa": 25.855, "mean_coordination": 2.72, "mean_bond_length_angstrom": 2.481, "formation_energy_ev_per_atom": -0.119, "static_dielectric_constant": 15.138, "refractive_index": 3.244, "tauc_gap_ev": 0.89, "bulk_modulus_gpa": 18.1, "shear_modulus_gpa": 10.244, "electronic_dielectric_constant": 9.613, "hse06_gap_between_levels_at_gamma_ev": 0.941, "failures": [], "structure_from_the_learned_potential": {"cubic_cell_side_angstrom": 14.315, "positions_angstrom": {"Ge": [[7.931, 7.539, 13.46], [13.734, 5.129, 0.619], [4.119, 4.156, 9.42], [9.205, 7.181, 1.349], [8.464, 3.73, 2.471], [3.947, 0.109, 5.176], [6.25, 0.871, 2.414], [11.547, 6.477, 12.305], [11.723, 2.151, 3.419], [6.718, 10.577, 11.89], [5.57, 12.033, 7.434], [3.3, 10.033, 9.037], [5.192, 1.163, 8.524], [3.392, 5.662, 2.836], [7.652, 9.546, 4.794], [10.805, 9.461, 6.139], [4.348, 9.764, 0.864], [1.112, 6.314, 11.182], [10.587, 0.815, 8.926], [1.549, 2.621, 11.727], [10.338, 1.9, 14.29], [7.387, 0.865, 12.745], [1.271, 11.589, 0.687], [4.707, 9.246, 12.655], [14.016, 13.94, 10.505], [13.055, 11.525, 12.187], [10.329, 12.956, 5.838], [13.176, 12.922, 3.447], [10.957, 10.212, 3.67], [2.693, 5.927, 6.481], [1.879, 12.438, 6.873], [0.221, 4.412, 4.211], [9.917, 11.569, 10.172], [4.833, 13.1, 14.133], [1.315, 3.543, 1.019], [12.715, 4.287, 12.78]], "Se": [[3.295, 12.417, 9.053], [1.111, 2.496, 3.201], [10.904, 10.536, 12.072], [1.825, 0.671, 10.409], [5.296, 9.498, 7.876], [14.03, 10.202, 13.868], [3.228, 2.618, 7.963], [3.944, 11.999, 5.432], [12.15, 4.41, 4.05], [0.772, 6.678, 13.596], [12.363, 1.693, 1.194], [12.95, 0.568, 8.594], [3.845, 0.685, 2.93], [2.122, 8.174, 5.814], [8.905, 5.9, 3.342], [11.06, 12.307, 2.511], [2.826, 9.145, 11.244], [6.21, 3.341, 2.769], [3.61, 4.256, 0.972], [3.852, 6.352, 8.542], [6.101, 12.934, 12.054], [9.101, 3.908, 0.18], [2.712, 12.422, 13.286], [3.53, 3.942, 11.736], [1.859, 0.493, 6.181], [9.4, 1.944, 3.731], [8.053, 9.922, 13.717], [2.244, 9.875, 2.003], [0.529, 13.516, 1.854], [5.309, 1.119, 14.306], [12.789, 0.541, 4.843], [1.115, 6.369, 3.06], [14.108, 4.054, 10.794], [1.351, 1.655, 13.852], [4.146, 4.808, 4.928], [9.321, 0.556, 6.996], [9.687, 13.886, 10.742], [13.04, 13.83, 12.659], [11.365, 2.354, 12.172], [8.745, 8.351, 6.509], [8.999, 14.298, 0.078], [8.894, 9.384, 2.58], [0.019, 11.595, 10.188], [7.83, 10.462, 9.777], [5.93, 0.938, 6.169]], "Te": [[5.767, 11.768, 1.799], [14.035, 11.031, 5.06], [11.589, 7.637, 0.415], [13.201, 9.061, 3.131], [13.11, 7.862, 10.675], [9.139, 6.595, 11.364], [10.24, 3.334, 9.591], [9.733, 4.412, 7.008], [11.363, 11.341, 7.939], [11.521, 6.526, 8.551], [1.101, 9.038, 7.973], [7.707, 12.073, 5.215], [12.577, 7.551, 6.194], [6.661, 3.497, 9.567], [0.47, 4.631, 6.777], [5.503, 6.789, 12.865], [5.233, 8.614, 4.819], [7.191, 5.378, 7.601], [5.32, 7.595, 2.164]]}}, "structure_relaxed_by_dft": {"cubic_cell_side_angstrom": 14.36, "positions_angstrom": {"Ge": [[8.125, 7.465, 13.503], [13.843, 5.396, 0.671], [4.129, 4.16, 9.211], [9.304, 6.8, 1.403], [8.429, 3.659, 3.02], [3.881, 14.342, 5.084], [6.19, 0.744, 2.404], [11.579, 6.535, 12.293], [11.76, 2.136, 3.53], [6.814, 10.606, 11.918], [5.492, 12.103, 7.538], [3.25, 10.076, 9.112], [4.937, 1.136, 8.371], [3.423, 5.749, 2.752], [7.779, 9.599, 4.752], [10.837, 9.468, 6.185], [4.509, 9.818, 0.705], [1.131, 6.274, 11.152], [10.564, 0.828, 9.107], [1.56, 2.69, 11.728], [10.371, 2.027, 0.205], [7.498, 0.846, 12.811], [1.341, 11.634, 0.674], [4.795, 9.247, 12.556], [14.046, 14.061, 10.574], [13.094, 11.64, 12.277], [10.13, 13.067, 5.973], [13.231, 13.007, 3.493], [10.958, 10.296, 3.743], [2.759, 6.084, 6.444], [1.801, 12.467, 6.921], [0.197, 4.506, 4.126], [10.011, 11.585, 10.234], [4.896, 13.149, 14.147], [1.3, 3.653, 0.984], [12.738, 4.368, 12.924]], "Se": [[3.209, 12.46, 9.119], [1.192, 2.601, 3.203], [10.975, 10.576, 12.156], [1.819, 0.726, 10.426], [5.289, 9.586, 8.054], [14.12, 10.277, 13.902], [3.038, 2.731, 7.766], [3.86, 11.933, 5.499], [12.142, 4.428, 4.088], [0.956, 6.71, 13.571], [12.425, 1.686, 1.314], [12.935, 0.671, 8.686], [3.752, 0.537, 2.822], [2.211, 8.337, 5.802], [8.633, 5.632, 4.271], [11.096, 12.405, 2.59], [2.775, 9.21, 11.314], [6.173, 3.168, 2.858], [3.638, 4.298, 0.95], [3.908, 6.422, 8.494], [6.172, 12.966, 12.07], [9.185, 4.062, 0.736], [2.757, 12.514, 13.314], [3.58, 3.926, 11.569], [1.803, 0.418, 6.099], [9.476, 1.72, 3.918], [8.105, 9.903, 13.741], [2.399, 9.847, 1.843], [0.561, 13.544, 1.876], [5.35, 1.119, 14.319], [12.894, 0.565, 4.927], [1.138, 6.492, 2.968], [14.086, 4.07, 10.883], [1.433, 1.742, 13.877], [4.167, 4.916, 4.863], [9.023, 0.367, 7.402], [9.926, 13.866, 10.977], [13.169, 13.944, 12.778], [11.217, 2.518, 12.416], [8.753, 8.405, 6.56], [9.013, 0.109, 0.273], [8.999, 9.362, 2.665], [14.304, 11.711, 10.228], [7.898, 10.542, 9.789], [5.819, 0.932, 6.025]], "Te": [[5.894, 11.827, 1.758], [14.092, 11.109, 5.112], [11.486, 7.809, 0.257], [13.226, 9.184, 3.175], [13.206, 7.866, 10.673], [9.203, 6.708, 11.249], [10.136, 3.348, 9.692], [10.06, 4.199, 7.056], [11.411, 11.426, 7.943], [11.58, 6.562, 8.522], [1.087, 9.095, 7.93], [7.55, 12.116, 5.275], [12.669, 7.549, 6.198], [6.582, 3.31, 9.232], [0.473, 4.832, 6.685], [5.596, 6.803, 12.877], [5.344, 8.777, 4.511], [7.36, 4.549, 6.527], [5.467, 7.596, 1.981]]}}, "run_times": ["melt and quench on a learned NEP in LAMMPS, and an anneal on PET-MAD-S 1.6, 6 runs (100 atoms): 808 to 845 s each on 4 vCPUs (AMD EPYC).", "r²SCAN+rVV10 relaxation in VASP, 6 runs (100 atoms): 545 to 1,791 s each on 16 vCPUs (AMD EPYC, Intel Xeon).", "r²SCAN response to a field in VASP, 4 runs (100 atoms): 1,660 to 3,151 s each on 16 vCPUs (AMD EPYC).", "r²SCAN+rVV10 force constants in VASP, 4 runs (100 atoms): 403 to 1,086 s each on 16 vCPUs (AMD EPYC, Intel Xeon).", "r²SCAN+rVV10 elastic constants in VASP, 6 runs (100 atoms): 953 to 1,818 s each on 16 vCPUs (AMD EPYC, Intel Xeon).", "HSE06 levels in VASP, 4 runs (100 atoms): 181 to 243 s each on 16 vCPUs (AMD EPYC, Intel Xeon).", "r²SCAN optical spectrum in VASP, 4 runs (100 atoms): 571 to 689 s each on 16 vCPUs (AMD EPYC)."]}